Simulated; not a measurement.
{"formula": "RbSr2RuO5", "space_group": "Immm", "property": "effective masses", "method": {"name": "r²SCAN without spin–orbit coupling or phonons, as the bare bands' conductivity masses, averaged over each edge's carriers at 300 K", "program": "The DFT code and BoltzTraP2 26.3.1"}, "notes": ["A carrier's mass is the harmonic mean over directions.", "The distance to the next band is the least at one k-point, among the states within 0.1 eV of the edge.", "The masses are averaged over magnetic domains.", "The moments are held in their order, which a real crystal may have lost at 300 K. Another order, even of nearly the same energy, can halve or double a heavy mass.", "The remaining notes are on the crystal's structure and ground state.", "r²SCAN can choose the wrong magnetic order, or give one to a crystal that really has none."], "caution": "Some of these results are doubtful; see the notes after them.", "structure": {"cell": {"a": 3.913, "b": 6.23, "c": 11.347}, "sites": [["Rb", "2a", 0, 0, 0], ["Sr", "4j", 0.5, 0, 0.2789], ["Ru", "2c", 0.5, 0.5, 0], ["O", "2d", 0.5, 0, 0.5], ["O", "8l", 0, 0.2135, 0.3714]], "relaxed_in": "r²SCAN", "starting_structure": "a calculated one from the Alexandria database"}, "values": {"electron_mass_mₑ": 3.6, "electron_masses_by_direction_mₑ": {"along a": 1.3, "along c": 19, "along b": 34}, "electron_density_of_states_mass_mₑ": 11, "effective_density_of_conduction_states_at_300_K_per_cm3": 8.8e+20, "distance_to_the_next_conduction_band_of_its_spin_eV": 0.0, "hole_mass_mₑ": 8.1, "hole_masses_by_direction_mₑ": {"along a": 4.2, "along b": 9.8, "along c": 31}, "hole_density_of_states_mass_mₑ": 11, "effective_density_of_valence_states_at_300_K_per_cm3": 9.2e+20, "distance_to_the_next_valence_band_of_its_spin_eV": 0.0}, "ground_state": {"method": "r²SCAN", "program": "dft", "energy_above_hull_meV_per_atom": 0, "magnetic_order": "antiferromagnetic"}, "notes_on_the_results": {"notes": ["The gap of these bands, 1.44 eV, is well under HSE06's, 2.70, so their edges may be other states than the real ones, or have other shapes.", "The magnetic cell is twice as large as the crystal's primitive cell. That folds the bands, so the next band can be the same one, brought from another wavevector.", "A check of the slopes at some points suggests that the interpolation makes the holes about 11% too heavy.", "The remaining notes are on the crystal's structure and ground state.", "Without a U, the gap in r²SCAN of a compound with moments on an open d shell can be several times too narrow.", "The ground state leaves out spin–orbit coupling, which is strong on Ru, and can change or remove the moments, and with them the order and any gap."], "on_the_method": {"known_error": "We have no test on magnets or on bands as narrow as its electrons' and holes', whose masses depend strongly on the functional, and whose real carriers often hop as small polarons."}}, "run_times": {"this_property": ["r²SCAN single point with band energies, 5 runs (18 atoms, 150 k-points, spin-polarised): from 27 s (bands at 60 k-points) to 83 s (bands at 320 k-points) on 16 vCPUs (Intel Xeon), summing to 4.8 min.", "BoltzTraP2, band interpolation and Boltzmann transport (18 atoms, 16 bands, 578 irreducible k-points): 9 s on 4 vCPUs (Intel Xeon).", "Together these used 77 vCPU-minutes."]}}